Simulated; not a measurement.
{"formula": "CaHg2CdF8", "space_group": "I-4m2", "property": "effective masses", "method": {"name": "r²SCAN without spin–orbit coupling or phonons, as the bare bands' conductivity masses, averaged over each edge's carriers at 300 K", "program": "The DFT code and BoltzTraP2 26.3.1", "known_error": "We have no test on bands as narrow as its holes', whose masses depend strongly on the functional, and whose real carriers often hop as small polarons, while in our tests the electrons' masses of 12 semiconductors were 8% off HSE06's."}, "notes": ["A carrier's mass is the harmonic mean over directions.", "The distance to the next band is the least at one k-point, among the states within 0.1 eV of the edge.", "Spin–orbit coupling on its heavy atoms can change the masses markedly.", "The remaining notes are on the crystal's structure and ground state.", "The gap of a halide in r²SCAN is typically 25 to 35% too narrow, by our tests.", "With spin–orbit coupling a gap in r²SCAN is usually too narrow, so it needn't be nearer the real one than the gap without."], "structure": {"cell": {"a": 5.488, "c": 10.953}, "sites": [["Ca", "2a", 0, 0, 0], ["Hg", "2b", 0, 0, 0.5], ["Hg", "2c", 0, 0.5, 0.25], ["Cd", "2d", 0, 0.5, 0.75], ["F", "16j", 0.2424, 0.2507, 0.8747]], "relaxed_in": "r²SCAN", "starting_structure": "a calculated one from the Alexandria database"}, "values": {"electron_mass_mₑ": 0.46, "electron_masses_by_direction_mₑ": {"in the ab plane": 0.46, "along c": 0.47}, "electron_density_of_states_mass_mₑ": 0.45, "effective_density_of_conduction_states_at_300_K_per_cm3": 7.7e+18, "conduction_bottom_at": "Γ", "distance_to_the_next_conduction_band_eV": 2.98, "hole_mass_mₑ": 4.3, "hole_masses_by_direction_mₑ": {"in the ab plane": 3.6, "along c": 7.2}, "hole_density_of_states_mass_mₑ": 4.3, "effective_density_of_valence_states_at_300_K_per_cm3": 2.2e+20, "valence_top_at": "Γ", "distance_to_the_next_valence_band_eV": 0.09}, "ground_state": {"method": "r²SCAN", "program": "dft", "energy_above_hull_meV_per_atom": 2, "magnetic_order": "none"}, "run_times": {"this_property": ["r²SCAN single point with band energies, 2 runs (12 atoms, 75 k-points): 17 s (bands at 46 k-points) and 24 s (bands at 44 k-points) on 4 vCPUs (Intel Xeon).", "r²SCAN single point with band energies, 3 runs (12 atoms, 75 k-points): from 13 s to 37 s (both of those: bands at 320 k-points) on 16 vCPUs (Intel Xeon), summing to 73 s.", "BoltzTraP2, band interpolation and Boltzmann transport (12 atoms, 7 bands, 212 irreducible k-points): 7 s on 4 vCPUs (Intel Xeon).", "Together these used 23 vCPU-minutes."]}}